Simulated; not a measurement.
{"formula": "Ca2MnRh4Sb3", "space_group": "P-4m2", "property": "altermagnetism and spin splitting", "method": {"name": "r²SCAN", "program": "dft", "known_error": "Its classing of a given order agreed with a second analysis for all 137 antiferromagnets in our tests, so it is as sure as the calculated order and structure."}, "notes": ["In the calculated order, spins are opposed in all of the Mn–Mn pairs at 4.32 Å and in none at 6.11 Å. The real crystal's pattern can be another.", "The values leave out spin–orbit coupling.", "The remaining notes are on the crystal's structure and ground state.", "r²SCAN can give a metal moments that are too large, or that the real one lacks, and can choose the wrong order."], "values": {"is_altermagnet": false, "largest_spin_moment_within_a_sphere_μB": 3.91}, "structure": {"cell": {"a": 4.319, "c": 10.887}, "sites": [["Ca", "2g", 0, 0.5, 0.2465], ["Mn", "1a", 0, 0, 0], ["Rh", "1c", 0.5, 0.5, 0.5], ["Rh", "1d", 0, 0, 0.5], ["Rh", "2g", 0, 0.5, 0.87], ["Sb", "1b", 0.5, 0.5, 0], ["Sb", "2g", 0, 0.5, 0.6358]], "relaxed_in": "r²SCAN", "starting_structure": "a calculated one from the Alexandria database"}, "ground_state": {"method": "r²SCAN", "program": "dft", "energy_above_hull_meV_per_atom": 39, "magnetic_order": "antiferromagnetic"}, "notes_on_the_results": {"notes": ["It isn't an altermagnet, since a translation takes one spin's atoms to the other's, which makes the two spins' bands the same at every k-point. None of the orders that were searched is one."]}}